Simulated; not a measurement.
{"formula": "Cr4VTe8", "space_group": "P-3m1", "property": "Bader charges", "method": {"name": "r²SCAN+rVV10, with Bader's analysis of the density", "program": "our DFT code", "known_error": "In our tests on over 100 crystals, our DFT code's and VASP's mean charges of an element differed by 0.01 e in the median, and by about 0.3 e at most, in perchlorates, where our DFT code's match a calculation with all the electrons."}, "notes": ["Sites are numbered by element in the order of the structure's list, and are given only where an element's atoms differ by 0.05 e or more.", "A Bader charge is not an oxidation state: in a salt it's usually smaller, and in an alloy it also counts how the atoms share the space.", "Our own script averages the atoms' charges, and gives any maximum of the density on a bond between two like atoms of a non-metal or metalloid to those atoms.", "Electrons between the atoms, as in an electride, count as an atom's unless the density has a maximum there.", "The values leave out spin–orbit coupling.", "The remaining notes are on the crystal's structure and ground state.", "r²SCAN+rVV10 can give a metal moments that are too large, or that the real one lacks, and can choose the wrong order."], "structure": {"cell": {"a": 7.85, "c": 6.16}, "sites": [["Cr", "1a", 0, 0, 0], ["Cr", "3f", 0.5, 0, 0.5], ["V", "1b", 0, 0, 0.5], ["Te", "2d", "1/3", "2/3", 0.2579], ["Te", "6i", 0.1682, 0.8318, 0.7505]], "relaxed_in": "r²SCAN+rVV10", "starting_structure": "a calculated one, made by putting other elements into a structure from the Materials Project or the Crystallography Open Database and relaxing it with the learned potential PET-OMat"}, "values": {"mean_charges_e": {"Cr": 0.96, "V": 1.13, "Te": -0.62}, "charges_of_unlike_sites_e": {"Te1": -0.57, "Te2": -0.64}, "mean_basin_volumes_Å3": {"Cr": 12.2, "V": 11.7, "Te": 33.5}}, "ground_state": {"method": "r²SCAN+rVV10", "program": "our DFT code", "energy_above_hull_meV_per_atom": 36, "magnetic_order": "ferromagnetic"}, "run_times": {"this_property": ["Our DFT code, r²SCAN+rVV10 single point with Bader charges (13 atoms, 384 k-points, spin-polarised): 79 s on 16 vCPUs (AMD EPYC)."]}}